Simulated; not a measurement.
{"formula": "Cs2RbP2", "space_group": "C2/c", "property": "Bader charges", "method": {"name": "r²SCAN+rVV10, with Bader's analysis of the density", "program": "our DFT code", "known_error": "In our tests on over 100 crystals, our DFT code's and VASP's mean charges of an element differed by 0.01 e in the median, and by about 0.3 e at most, in perchlorates, where our DFT code's match a calculation with all the electrons."}, "notes": ["A Bader charge is not an oxidation state: in a salt it's usually smaller, and in an alloy it also counts how the atoms share the space.", "Our own script averages the atoms' charges, and gives any maximum of the density on a bond between two like atoms of a non-metal or metalloid to those atoms.", "Electrons between the atoms, as in an electride, count as an atom's unless the density has a maximum there."], "caution": "The crystal's structure or ground state is in some doubt; see the notes after the results.", "structure": {"cell": {"a": 11.853, "b": 6.54, "c": 9.918, "beta": 105.46}, "sites": [["Cs", "8f", 0.152, 0.1832, 0.1433], ["Rb", "4e", 0, 0.6531, 0.25], ["P", "8f", 0.1656, 0.3136, 0.4967]], "relaxed_in": "r²SCAN+rVV10", "starting_structure": "a calculated one from the Alexandria database"}, "values": {"mean_charges_e": {"Cs": 0.67, "Rb": 0.73, "P": -1.04}, "mean_basin_volumes_Å3": {"Cs": 39.4, "Rb": 30.6, "P": 37.9}}, "ground_state": {"method": "r²SCAN+rVV10", "program": "our DFT code", "energy_above_hull_meV_per_atom": 49, "magnetic_order": "ferromagnetic", "kind_of_order_is_decided_in_this_method": false}, "notes_on_the_results": {"notes": ["The remaining notes are on the crystal's structure and ground state.", "The crystal's relaxation moved far from the starting structure.", "The magnetic order is undecided, since a rougher run with opposed spins, which are slight within the atomic spheres, ended near or below parallel spins and wasn't followed up. DFT often gives a metal weak moments that the real one lacks, so this one's may not be real.", "The ground state's bands, in r²SCAN+rVV10, touch or overlap only slightly, and that functional can close a real gap."]}, "run_times": {"this_property": ["Our DFT code, r²SCAN+rVV10 single point with Bader charges (10 atoms, 240 k-points, spin-polarised): 45 s on 16 vCPUs (Intel Xeon)."]}}